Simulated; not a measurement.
{"formula": "La5Gd3O12", "space_group": "P1", "property": "relaxed structure and formation energy", "method": {"name": "r²SCAN", "program": "dft", "known_error": "On oxides and halides in our tests, it missed measured formation enthalpies by 0.07 eV per atom and volumes by 1% on average. Its competing phases and elements may have used any of our builds. Put on one zero, their energies agreed within 0.13 meV per atom in nine of ten, but about one magnetic run in fifty ended in another state."}, "notes": ["A learned potential took the relaxation's first steps, and DFT finished it. No distortion of lower symmetry was looked for, except any that an order of spins or orbitals brings, so the crystal may be unstable against one.", "The hull is built from a list of measured and predicted phases of these elements, in the same method. Most of those were relaxed by a learned potential and then loosely by DFT, which in a few left the potential's cell as it was.", "A label such as La1 counts that element's sites, in the structure's order.", "The formation energy is relative to double hcp La, ferromagnetic hcp Gd and O₂ molecules.", "Our list of phases has no other structure of this formula, so none was compared.", "The gap in r²SCAN is typically 20 to 30% too narrow, by our tests.", "r²SCAN can choose the wrong magnetic order, or give one to a crystal that really has none."], "caution": "Some of these results are doubtful; see the notes after them.", "values": {"formation_energy_eV_per_atom": -3.683, "energy_above_hull_meV_per_atom": 14, "cohesive_energy_eV_per_atom": 6.97, "band_gap_eV": 3.96, "gap_is_direct": false, "least_direct_gap_eV": 4.06, "density_g_per_cm3": 6.49, "volume_Å3_per_atom": 17.37, "magnetic_order": "ferrimagnetic", "kind_of_order_is_decided_in_this_method": false, "net_moment_μB_per_formula_unit": 7.0, "dimensions_of_bonding": 3, "is_polar": true, "nearest_neighbours_Å": {"Gd–O": 2.28, "La–O": 2.37}, "neighbours": {"La1, La2, La3, La4, La5, La6, La7, La8, La9 and La10": "6 O at 2.37 to 2.56 Å", "Gd1, Gd2, Gd3, Gd4, Gd5 and Gd6": "6 O at 2.28 to 2.46 Å", "O1, O8 and O11": "3 La at 2.38 to 2.42 Å and 1 Gd at 2.40 to 2.43 Å", "O2 and O18": "4 La at 2.38 to 2.48 Å", "O3, O4, O5, O9, O14 and O20": "2 Gd at 2.28 to 2.46 Å and 2 La at 2.37 to 2.44 Å", "O6 and O22": "2 Gd at 2.32 to 2.34 Å and 2 La at 2.44 to 2.54 Å", "O7, O12 and O15": "3 Gd at 2.31 to 2.46 Å and 1 La at 2.42 to 2.45 Å", "O10, O13, O16, O17, O19, O21, O23 and O24": "1 Gd at 2.28 to 2.32 Å and 3 La at 2.39 to 2.56 Å"}, "shortest_distances_of_other_pairs_Å": {"La–Gd": 3.66, "Gd–Gd": 3.68, "La–La": 3.7}, "lowest_mixture_of_other_formulas": [{"formula": "La2O3", "space_group": "P-3m1", "share_of_atoms": 0.625, "formation_energy_eV_per_atom": -3.683, "structure_is_from": "the Materials Project"}, {"formula": "Gd2O3", "space_group": "Ia-3", "share_of_atoms": 0.375, "formation_energy_eV_per_atom": -3.722, "structure_is_from": "the Materials Project"}], "energy_above_that_mixture_meV_per_atom": 14}, "structure": {"cell": {"a": 9.636, "b": 9.663, "c": 9.665, "alpha": 109.42, "beta": 109.34, "gamma": 109.43}, "sites": [["La", "1a", 0, 0, 0], ["La", "1a", 0.0011, 0.5035, 0.5103], ["La", "1a", 0.2249, 0.7523, 0.9771], ["La", "1a", 0.2512, 0.47, 0.2298], ["La", "1a", 0.4983, 0.4943, 0.0012], ["La", "1a", 0.5083, 0.0131, 0.5176], ["La", "1a", 0.7235, 0.7509, 0.4815], ["La", "1a", 0.7535, 0.0331, 0.2878], ["La", "1a", 0.7743, 0.25, 0.0316], ["La", "1a", 0.9771, 0.7293, 0.2574], ["Gd", "1a", 0.0337, 0.2824, 0.7562], ["Gd", "1a", 0.253, 0.9751, 0.7284], ["Gd", "1a", 0.2839, 0.2553, 0.5397], ["Gd", "1a", 0.4691, 0.221, 0.2594], ["Gd", "1a", 0.5277, 0.7785, 0.7553], ["Gd", "1a", 0.7481, 0.531, 0.7828], ["O", "1a", 0.0074, 0.7678, 0.036], ["O", "1a", 0.0354, 0.5123, 0.275], ["O", "1a", 0.038, 0.2647, 0.5016], ["O", "1a", 0.2299, 0.2359, 0.2793], ["O", "1a", 0.2362, 0.9858, 0.4755], ["O", "1a", 0.2543, 0.0233, 0.9809], ["O", "1a", 0.2531, 0.2258, 0.7697], ["O", "1a", 0.2676, 0.5336, 0.0121], ["O", "1a", 0.2748, 0.7352, 0.7477], ["O", "1a", 0.4633, 0.7354, 0.4875], ["O", "1a", 0.4729, 0.9697, 0.2443], ["O", "1a", 0.4844, 0.5283, 0.7579], ["O", "1a", 0.5117, 0.4659, 0.2493], ["O", "1a", 0.5194, 0.0343, 0.7762], ["O", "1a", 0.5408, 0.2814, 0.5357], ["O", "1a", 0.7252, 0.2722, 0.267], ["O", "1a", 0.7308, 0.4627, 0.9826], ["O", "1a", 0.7402, 0.767, 0.2363], ["O", "1a", 0.75, 0.9827, 0.0246], ["O", "1a", 0.7629, 0.7518, 0.7376], ["O", "1a", 0.78, 0.0372, 0.5543], ["O", "1a", 0.9544, 0.4812, 0.7371], ["O", "1a", 0.9855, 0.7556, 0.5299], ["O", "1a", 0.9888, 0.2316, 0.9602]], "relaxed_in": "r²SCAN", "before_relaxation": {"source": "a guess, made by putting other elements into another crystal's structure, and relaxing or resizing it with learned potentials", "space_group": "P1", "cell": {"a": 9.651, "b": 9.656, "c": 9.657, "alpha": 109.47, "beta": 109.45, "gamma": 109.45}, "sites": [["La", "1a", 0, 0, 0], ["La", "1a", 0.0007, 0.5031, 0.5097], ["La", "1a", 0.2237, 0.7521, 0.9766], ["La", "1a", 0.2512, 0.4703, 0.2288], ["La", "1a", 0.4984, 0.4941, 0.0008], ["La", "1a", 0.508, 0.0127, 0.5167], ["La", "1a", 0.723, 0.7511, 0.4805], ["La", "1a", 0.7522, 0.0326, 0.2867], ["La", "1a", 0.7756, 0.2501, 0.0319], ["La", "1a", 0.9759, 0.7282, 0.257], ["Gd", "1a", 0.0341, 0.2825, 0.7555], ["Gd", "1a", 0.253, 0.9742, 0.7276], ["Gd", "1a", 0.2837, 0.2545, 0.5388], ["Gd", "1a", 0.4686, 0.2207, 0.2586], ["Gd", "1a", 0.528, 0.7788, 0.7548], ["Gd", "1a", 0.7479, 0.5314, 0.7829], ["O", "1a", 0.0069, 0.768, 0.0366], ["O", "1a", 0.0361, 0.5121, 0.2752], ["O", "1a", 0.038, 0.2646, 0.501], ["O", "1a", 0.2302, 0.2358, 0.2786], ["O", "1a", 0.236, 0.9838, 0.4744], ["O", "1a", 0.253, 0.0221, 0.9796], ["O", "1a", 0.2537, 0.2255, 0.7688], ["O", "1a", 0.2683, 0.5342, 0.0113], ["O", "1a", 0.2747, 0.7348, 0.7467], ["O", "1a", 0.464, 0.7358, 0.4864], ["O", "1a", 0.472, 0.9693, 0.2434], ["O", "1a", 0.4857, 0.5291, 0.7586], ["O", "1a", 0.5103, 0.4657, 0.2484], ["O", "1a", 0.5202, 0.0343, 0.776], ["O", "1a", 0.5403, 0.2809, 0.5355], ["O", "1a", 0.7246, 0.2713, 0.266], ["O", "1a", 0.7307, 0.4623, 0.9831], ["O", "1a", 0.7398, 0.767, 0.2359], ["O", "1a", 0.7513, 0.984, 0.0249], ["O", "1a", 0.7628, 0.7523, 0.7368], ["O", "1a", 0.7795, 0.0374, 0.5525], ["O", "1a", 0.9544, 0.4816, 0.737], ["O", "1a", 0.984, 0.7545, 0.529], ["O", "1a", 0.99, 0.2321, 0.9603]]}}, "notes_on_the_results": {"notes": ["Through its 6 O, each La shares edges with 2 to 5 La and 1 to 4 Gd, and corners with 2 to 5 La (La–O–La 117 to 125°) and 1 to 4 Gd. Through its 6 O, each Gd shares edges with 2 to 5 La and 1 to 4 Gd, and corners with 4 to 5 La and 1 to 2 Gd (Gd–O–Gd 127 to 130°).", "The relaxed crystal is itself among the listed phases, one built by analogy with a form of Gd₃Y₅O₁₂.", "The magnetic order is undecided, since the lowest states are too close to rank with confidence.", "The gap depends on the order: in r²SCAN and on the same k-points, another state, with opposed spins and no net moment, has a gap that is 0.06 eV wider.", "The band gap runs from the top of the valence bands at a point near k = (0.25, −0.25, 0.25) in the majority spin to the bottom of the conduction bands at Γ in the other. At their nearest, the two edges' k-points lie 0.28 Å⁻¹ apart. The least direct gap within one spin lies at Γ. Here k is in the reciprocal axes of the conventional cell."]}, "run_times": {"relaxation_and_ground_state": ["The learned potential PET-OMat, first guess at the structure, which DFT may not use (40 atoms): 14 s on 4 vCPUs (AMD EPYC).", "r²SCAN single point, 55 runs (spin-polarised): from 24 s (40 atoms, 18 k-points, light settings) to 6.0 min (80 atoms, 32 k-points) on 16 vCPUs, summing to 48 min.", "r²SCAN relaxation (40 atoms, 18 k-points, spin-polarised, 6 steps): 77 s on 16 vCPUs (AMD EPYC).", "r²SCAN single point with band energies, 2 runs (40 atoms, 4×4×4 k-mesh, spin-polarised): 3.2 min (bands at 37 k-points) and 4.8 min (bands at 81 k-points) on 16 vCPUs (AMD EPYC).", "Together these used 15 vCPU-hours."]}}